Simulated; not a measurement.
{"formula": "YOF", "space_group": "P4/nmm", "property": "point defect", "of": {"defect": "V on Y's site"}, "method": {"name": "r²SCAN supercell at one k-point, searched from several starting structures in PBEsol, relaxed in VASP, given its energies by single points in our DFT code, corrected for its size, and set against HSE06's band edges", "program": "VASP 6.6.1 for the supercells' structures, with our DFT code for their energies, our DFT code for the band edges and the permittivity, and pydefect 0.10.1 for the correction", "known_error": "Twenty-nine levels of Ti to Cu, nearly all in tetrahedral semiconductors, were 0.2 eV from measured ones on average, but both in gaps of over 3.5 eV were 0.8 too high; formation energies were 0.5 eV off for Schottky and Frenkel pairs, nearly all in halides, and a like calculation of neutral oxygen vacancies was 0.8 eV off. All those tests but the oxygen vacancies' had VASP's energies for the supercells, and not our DFT code's. The cells weren't relaxed again in our DFT code, which would usually change the energies only slightly. A capture's relaxation and emission peak are more sensitive to that."}, "notes": ["Charges from +2 to −4 were calculated, in a supercell of 60 atoms whose images lie 10.2 Å apart. There, at one mean-value k-point, away from Γ, VASP relaxed 37 defect structures with PBEsol, and then, with r²SCAN, the best at each charge that the defect held. A relaxation stops, often at its first step in the second functional, once it is predicted to gain under 4 meV more in the first or 8 meV in the second, and that gain is counted. One that runs out of steps may have up to 50 meV left. The size correction (after Kumagai and Oba) uses a static permittivity of 9.2 to 15.8 by axis.", "The remaining notes are on the crystal's structure and ground state.", "A real form can lie above another if it is made at high pressure or temperature. DFT can also misrank two forms, as r²SCAN puts rutile above anatase, and hcp Co above bcc.", "The gap in r²SCAN is typically 20 to 30% too narrow, by our tests."], "caution": "Some of these results are doubtful; see the notes after them.", "structure": {"origin_choice": 2, "cell": {"a": 3.833, "c": 5.45}, "sites": [["Y", "2c", 0.25, 0.25, 0.2113], ["O", "2a", 0.75, 0.25, 0], ["F", "2b", 0.75, 0.25, 0.5]], "relaxed_in": "r²SCAN", "starting_structure": "a calculated one from the Materials Project"}, "values": {"host_band_gap_eV": 6.64, "stable_charges": [2, 1, 0, -1, -2, -3, -4], "transition_levels": [{"charges": "+2/+1", "above_valence_band_eV": 1.36, "below_conduction_band_eV": 5.27}, {"charges": "+1/0", "above_valence_band_eV": 2.91, "below_conduction_band_eV": 3.73}, {"charges": "0/-1", "above_valence_band_eV": 4.19, "below_conduction_band_eV": 2.45}, {"charges": "-1/-2", "above_valence_band_eV": 5.62, "below_conduction_band_eV": 1.02}, {"charges": "-2/-3", "above_valence_band_eV": 6.2, "below_conduction_band_eV": 0.43}, {"charges": "-3/-4", "above_valence_band_eV": 6.59, "below_conduction_band_eV": 0.04}], "formation_energy_with_fermi_level_at_valence_band_top_eV": {"+2": -2.78, "+1": -1.41, "0": 1.49, "-1": 5.68, "-2": 11.3, "-3": 17.51, "-4": 24.1}, "formation_energy_with_fermi_level_in_mid_gap_eV": 1.49, "growth_for_these_energies": {"favours_the_defect": "most", "chemical_potentials_from_elements_at_0_K_eV": {"V": -0.19, "Y": -3.25}, "in_equilibrium_with": ["solid Y₃O₂F₅ (structure by analogy)", "solid YVO₃"]}, "unpaired_electrons": {"+2": 0, "+1": 1, "0": 2, "-1": 3, "-2": 4, "-3": 3, "-4": 4}, "capture_of_a_carrier": {"charge_before": 1, "captures": "electron", "zero_phonon_line_eV": 3.73, "relaxation_energy_eV": 1.13, "mean_phonon_energy_meV": 84, "huang_rhys_factor": null, "classical_barrier_to_nonradiative_capture_eV": null, "emission_peak_if_radiative_eV": 2.6, "emission_width_at_300_K_eV": 0.75}}, "ground_state": {"method": "r²SCAN", "program": "our DFT code", "energy_above_hull_meV_per_atom": 17, "magnetic_order": "none"}, "notes_on_the_results": {"notes": ["Aligned by the mean electrostatic potential, HSE06's valence-band top lies 0.73 eV below r²SCAN's, and its conduction-band bottom 0.34 eV above r²SCAN's, whose gap is 5.57 eV with the supercell's settings. Unless it is said below, a deep level stays put while those edges move, so its depth changes by that edge's shift.", "The formation energies and levels are from single points in our DFT code with r²SCAN, at the same k-point, on the structures that VASP relaxed: the perfect cell's and the defect's at charges of +2, +1, 0, −1, −2, −3 and −4. The elements' energies are our DFT code's too, as the chemical potentials are. The structures, the spins, the orbitals that decide which states count and the relaxation that follows a capture are VASP's. So are r²SCAN's own gap and band edges above, and the energy by which the perfect crystal traps a carrier, which therefore compares only roughly with the energies here.", "At a charge of +2, it has 4 O at 1.80 Å, where Y had 4 O at 2.24 Å and 4 F at 2.48 Å, and lies 0.5 Å off the site. At a charge of +1, with one unpaired electron and 91% of the atoms' spin on one V, it has 4 O at 1.84 Å, where Y had 4 O at 2.24 Å and 4 F at 2.48 Å, and lies 0.6 Å off the site. At a charge of 0, with two unpaired electrons and 97% of the atoms' spin on one V, it has 4 O at 1.93 Å, where Y had 4 O at 2.24 Å and 4 F at 2.48 Å, and lies 0.6 Å off the site. At a charge of −1, with three unpaired electrons and 95% of the atoms' spin on one V, it has 4 O at 1.98 to 2.09 Å, where Y had 4 O at 2.24 Å and 4 F at 2.48 Å, and lies 0.6 Å off the site. At a charge of −2, with four unpaired electrons and 85% of the atoms' spin on one V, it has 4 O at 2.03 Å, where Y had 4 O at 2.24 Å and 4 F at 2.48 Å, and lies 1.1 Å off the site.", "At a charge of +1 the defect can capture an electron from the conduction-band bottom, which frees 3.73 eV. The atoms then move, by 1.5 amu^½ Å in mass-weighted distance, and give 1.13 eV to phonons, so the emission peaks at 2.60 eV. Of that relaxation, 0.48 eV is the correction for the cell's size, mostly for the ions' polarisation beyond it. The motion and its forces are only those within the cell. By the forces that set off that motion, the phonons' mean energy is 84 meV. That makes the band 0.73 eV wide at half its height in the cold, and 0.75 eV at 300 K. The classical barrier to capture and the Huang–Rhys factor are too sensitive to the small forces that were left on the initial structure to be given. Any error in HSE06's gap passes into these energies. Stiff modes rule the phonons' mean energy, so a Huang–Rhys factor made from it would be a lower bound. This isn't the light of a transition within V's own d or f shells, which wasn't calculated. The electron is taken from its band's edge, though by this method it first traps itself in this crystal, by perhaps 0.66 eV, which would lower the zero-phonon line by as much. In our tests in GaN, this method's emission peaks were 0.15 to 0.9 eV too low.", "At a charge of −4 at least one starting structure didn't settle, or rearranged the whole cell, and is left out. Where V has a partly filled d or f shell, its levels are less sure, since r²SCAN misplaces such a shell. That near the conduction-band bottom, and at so high a charge, (−3/−4) may not lie in the gap at all, given the error of the correction for the cell's size.", "F₂ and O₂ are taken as no richer than at 1000 K and 1 bar, and all else is at 0 K. With the Fermi level less than 1.41 eV above the valence-band top, or less than 0.98 eV below the conduction-band bottom, its energy is below zero, so it would form until it had pushed the Fermi level back.", "The size correction reaches 2.4 eV, so the energy at a charge of −4 is less sure. The level (−3/−4) lies inside r²SCAN's own conduction band, and would leave the gap if it moved with that edge to HSE06's. By this method, the last electron at a charge of −3 and −4 is bound hardly more deeply, if at all, than one that traps itself in the perfect crystal, which gains perhaps 0.66 eV with its self-interaction avoided. So it may belong or pass to the host, and those charges may not be stable. Its structure at a charge of −3 and −4 isn't described here, and may differ by bonds that are broken or made. Places off the site weren't searched at a charge of +2, and so small an ion may lie lower at one. Only the nearest neighbours are listed, so longer bonds may be left out. HSE06 often makes so wide a gap too narrow, by a few tenths of an eV or, in the widest, by over 2 eV, so levels may lie further from one edge or both than is given, and one just inside the true gap may be missed. The edges' error also passes into the formation energies of charged states, and of those with a shallow or localised carrier.", "The remaining notes are on the crystal's structure and ground state.", "The crystal lies 17 meV per atom above another structure of this formula, a measured one (COD 2106385) in space group R-3m."]}, "run_times": {"this_property": ["Our DFT code, r²SCAN single point, 9 runs: from 4 s (6 atoms, 108 k-points) to 2.7 min (60 atoms, 1 k-point, spin-polarised) on 4 vCPUs, summing to 8.9 min.", "Our DFT code, HSE06 single point with band energies (6 atoms, 64 k-points, bands at 4 k-points): 15 s on 16 vCPUs (AMD EPYC).", "Our DFT code, r²SCAN single point with band energies (6 atoms, 216 k-points, bands at 4 k-points): 5 s on 4 vCPUs (AMD EPYC).", "Our DFT code, r²SCAN DFPT Γ-point phonons, permittivity and Born charges with their ground state (6 atoms, 108 k-points, 108-point k-mesh for the density and further k-points of its own for the field's response): 17 s on 4 vCPUs (AMD EPYC).", "pydefect, finite-size charge corrections, 38 runs: 2 to 3 s each on 4 vCPUs, summing to 85 s.", "Its runs, timed or not, include those on the perfect crystal, and any on an element, but not those behind its hull of competing phases."]}}